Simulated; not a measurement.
{"formula": "V3WSe8", "space_group": "Cm", "property": "refractive index and optical absorption", "method": {"name": "r²SCAN+rVV10 by independent particles, moved to HSE06's gap, without excitons, local fields, phonons or spin–orbit coupling", "program": "dft", "known_error": "We have no test on magnets, and in our tests on 54 other crystals with direct gaps over 1.2 eV, it missed the refractive index measured below the gap by 3% on average."}, "notes": ["Spin–orbit coupling, which is left out, may change the gap and this spectrum.", "HSE06 can open a false gap in a magnetic chalcogenide, pnictide or intermetallic compound of V, Cr, Fe, Co or Ni that is really a metal, or make a real gap far too wide: in one of our tests three times the measured one.", "The onsets share the error of HSE06's gap. In our tests on 44 magnetic insulators of 3d metals, HSE06 missed the measured gap, mostly an edge of absorption, by 0.7 eV on average, and was usually too wide.", "The remaining notes are on the crystal's structure and ground state.", "r²SCAN+rVV10 can choose the wrong magnetic order, or give one to a crystal that really has none."], "caution": "Some of these results are doubtful; see the notes after them.", "structure": {"cell": {"a": 12.991, "b": 3.32, "c": 11.542, "beta": 98.62}, "sites": [["V", "2a", 0, 0, 0], ["V", "2a", 0.0006, 0, 0.5057], ["V", "2a", 0.5, 0, 0.2512], ["W", "2a", 0.5004, 0, 0.7443], ["Se", "2a", 0.1225, 0, 0.3556], ["Se", "2a", 0.1263, 0, 0.8549], ["Se", "2a", 0.3736, 0, 0.5577], ["Se", "2a", 0.3769, 0, 0.0639], ["Se", "2a", 0.6234, 0, 0.1054], ["Se", "2a", 0.6279, 0, 0.601], ["Se", "2a", 0.8743, 0, 0.8119], ["Se", "2a", 0.878, 0, 0.3147]], "relaxed_in": "r²SCAN+rVV10", "starting_structure": "a guess, made by putting other elements into another crystal's structure, and relaxing or resizing it with learned potentials"}, "values": {"refractive_index_at_long_wavelengths": 3.89, "electronic_permittivity": 15.4, "refractive_index_at_589_nm": 3.89, "refractive_index_at_589_nm_by_polarisation": {"perpendicular to the bc plane": 3.54, "along c": 3.9, "along b": 4.24}, "birefringence_at_long_wavelengths": 0.966, "birefringence_at_589_nm": 0.698, "abbe_number": null, "onset_of_direct_absorption_at_1_per_μm_eV": 0.81, "onset_above_band_gap_eV": 0.11, "onset_of_direct_absorption_at_10_per_μm_eV": 1.25, "direct_absorption_at_589_nm_per_μm": 23, "efficiency_of_an_ideal_solar_cell_0.5_μm_thick_by_direct_absorption_percent": 21.0}, "ground_state": {"method": "r²SCAN+rVV10", "program": "dft", "energy_above_hull_meV_per_atom": 21, "magnetic_order": "antiferromagnetic"}, "notes_on_the_results": {"notes": ["Every transition is moved up by 0.41 eV, which makes the least direct gap 0.81 eV, as in HSE06. The band gap in HSE06 is 0.70 eV, and without phonons nothing is absorbed between the two.", "The transition across r²SCAN+rVV10's least direct gap is weak: its Kane energy 2|p|²/m is 0.03 eV, as a mean over polarisations. No transition at that point up to 3.0 eV higher has a mean Kane energy of 1 eV.", "Some polarisation reaches 1 per μm at 0.81 eV, and at 1.06 eV all of them do, a spread of 0.25 eV. The first polarisation lies along b and the last perpendicular to the bc plane, 90° apart.", "Up to 8 eV, the mean ε₂, smoothed, has peaks of 8.4 at 1.4 eV, 9.4 at 2.3 eV and 15 at 4.0 eV.", "Light of 589 nm lies above the direct gap, so the index there is the real part of a complex one, which we haven't tested and which can change fast with the wavelength. The mean index doesn't rise from 656 nm to 486, where it is 3.55 and 3.41, so it has no Abbe number.", "The mean indices, the absorption, its onsets and the efficiency are from n and k averaged over the three principal polarisations, whose permittivities are the eigenvalues of the complex tensor. The electronic permittivity is the mean of those eigenvalues in the static limit, and so needn't be the mean index squared. At 589 nm the three polarisations have indices of 3.54, 3.90 and 4.24, and coefficients 4πk/λ of 8.6, 28 and 33 per μm. The onsets that are given for single polarisations are for linear ones, which needn't be these. Where the polarisations differ much, a real film or powder can be far from their mean, depending on its grains' size and orientation.", "Sunlight (AM1.5G) offers 60.5 mA/cm² above the band gap of 0.70 eV, of which a film 500 nm thick on a mirror, with no reflection at its front, absorbs 53.8 by direct transitions. With only the radiative loss of a perfect absorber with that gap, a film's efficiency would be 21.0%. That is as uncertain as the absorption near the edge.", "The shift exceeds the gap that it corrects, so the strength of the absorption near the edge is uncertain. Where that absorption is strong, the index is uncertain too, even at long wavelengths. In a magnet one shift for all transitions is crude, and those within an ion's own shell, which colour many such crystals, are missing. Local fields would lower the index and the absorption most for light polarised perpendicular to its layers. In our tests on four layered semiconductors, that index less the one within the layers was 0.2 to 0.6 too high, so a large birefringence may be half the real one, and a small one many times too small or of the wrong sign. If p, d or f levels of W form a band edge, spin–orbit coupling mixes them, which can brighten a weak or forbidden transition, though not one that parity forbids, and can shrink the spread between polarisations.", "The remaining notes are on the crystal's structure and ground state.", "Calculated moments can open a gap as narrow as this crystal's in one that is really a metal, as r²SCAN's do in TaSe₂, though a real gap may also be wider."]}, "run_times": {"this_property": ["HSE06 single point with band energies, 2 runs (24 atoms, 20 k-points, spin-polarised): 2.1 min (bands at 5 k-points) and 2.2 min (bands at 9 k-points) on 32 vCPUs (AMD EPYC).", "PBEsol+U single point, 7 runs (24 atoms, 10 k-points, spin-polarised): 28 to 41 s each on 4 vCPUs (AMD EPYC), summing to 4.1 min.", "PBEsol+U search for the lowest filling of the orbitals (24 atoms, 10 k-points, spin-polarised, light settings): 1.9 min on 16 vCPUs (AMD EPYC).", "HSE06 single point with band energies, with its SCF unconverged (24 atoms, 20 k-points, bands at 5 k-points, spin-polarised): 2.9 min on 32 vCPUs (AMD EPYC).", "HSE06 single point with band energies (24 atoms, 20 k-points, bands at 5 k-points, spin-polarised): 8.4 min on 32 vCPUs (AMD EPYC).", "r²SCAN+rVV10 single point with independent-particle optics, 2 runs (24 atoms, 320 k-points, spin-polarised): 7.7 min (1 k-point for the optics, 70 empty bands) and 3.7 h (134 empty bands) on 16 vCPUs (AMD EPYC).", "Together these used 71 vCPU-hours."]}}